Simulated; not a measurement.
{"formula": "Na2CaP2S6·8H2O", "space_group": "C2/c", "property": "surface energy and band edges", "of": {"face": "(1 1 -1)", "termination": "S, with NaPS at 0.14 Å beneath it as cut"}, "method": {"name": "r²SCAN+rVV10 on a slab, with HSE06 for the band edges that are marked so", "program": "dft", "known_error": "In our tests on ten faces, ionisation energies were on average 0.4 eV off in HSE06 and 0.8 in r²SCAN, and up to 1.1 and 1.7 too low (MgO), and seven faces' affinities 0.3 and 0.4 eV off on average, and up to 0.9 and 1.2; the surface energy is untested."}, "notes": ["The band edges are the crystal's own, and leave out the face's states in the gap.", "Layers, chains or molecules can stay where the learned potential left them, with forces under the limit, so the outer atoms' moves are unsure.", "The slab is bare and stoichiometric. A learned potential (PET-OMat) chose its cut and starting positions, from which r²SCAN+rVV10 relaxed it, with its middle held. A reconstruction may have been missed.", "The remaining notes are on the crystal's structure and ground state.", "The gap in r²SCAN+rVV10 is typically 20 to 30% too narrow, by our tests."], "caution": "Some of these results are doubtful; see the notes after them.", "values": {"surface_energy_J_per_m2": 0.61, "ionisation_energy_eV": 6.12, "electron_affinity_eV": 2.43, "ionisation_energy_hse06_eV": 6.56, "electron_affinity_hse06_eV": 2.08, "gap_at_face_eV": 0.53, "filled_surface_states_above_valence_top_eV": 1.46, "empty_surface_states_below_conduction_bottom_eV": 1.7, "tensile_surface_stress_averaged_over_directions_N_per_m": 0.3, "outer_atoms_move_out_from_slab_middle_A": {"S": 0.13}}, "structure": {"cell": {"a": 14.459, "b": 9.22, "c": 14.057, "beta": 115.59}, "sites": [["Na", "4c", 0.25, 0.25, 0], ["Na", "4e", 0, 0.1712, 0.25], ["Ca", "4e", 0, 0.7468, 0.25], ["H", "8f", 0.0384, 0.3098, 0.9726], ["H", "8f", 0.0535, 0.0218, 0.9197], ["H", "8f", 0.065, 0.0359, 0.6279], ["H", "8f", 0.0838, 0.4404, 0.9403], ["H", "8f", 0.145, 0.5026, 0.7994], ["H", "8f", 0.1375, 0.4378, 0.6971], ["H", "8f", 0.199, 0.0685, 0.8273], ["H", "8f", 0.2173, 0.215, 0.7826], ["P", "8f", 0.1999, 0.2368, 0.5426], ["O", "8f", 0.0074, 0.0422, 0.6469], ["O", "8f", 0.0818, 0.3335, 0.937], ["O", "8f", 0.0952, 0.4597, 0.7338], ["O", "8f", 0.1831, 0.1727, 0.8232], ["S", "8f", 0.0642, 0.326, 0.4471], ["S", "8f", 0.1885, 0.0209, 0.5653], ["S", "8f", 0.2222, 0.1633, 0.316]], "relaxed_in": "r²SCAN+rVV10", "starting_structure": "a measured one from the Crystallography Open Database", "slab": {"atoms": 210, "thickness_A": 22.0, "surface_cell": {"a": 8.57, "b": 13.54, "gamma": 83.6}}}, "ground_state": {"method": "r²SCAN+rVV10", "program": "dft", "energy_above_hull_meV_per_atom": 12, "magnetic_order": "none"}, "notes_on_the_results": {"notes": ["Relaxing forms new P–S bonds of 2.12 Å in place of severed ones.", "It moves H atoms by up to 1.4 Å, so the values are of a face that has rearranged, and may no longer end as it was cut.", "The face's states suggest that broken P–S and P–P bonds are left dangling, and a face that rebonds can have a far lower energy and other band edges.", "The cut breaks 3.5 Na–S (2.89 to 2.93 Å), 1.7 P–P (2.26 Å) and 1.7 P–S (2.03 Å) bonds per nm², besides 5.2 H···S (2.18 to 2.31 Å) hydrogen bonds, for the two new faces together."]}, "run_times": {"this_property": ["The learned potential PET-OMat, first guess at the structure, which DFT may not use (70 atoms): 16 s on 4 vCPUs (AMD EPYC).", "The learned potential PET-OMat, screening and relaxations of candidate slabs, 6 runs: from 9 s (at most 128 atoms) to 15 min (at most 200 atoms, 7 faces) on 16 vCPUs, summing to 39 min.", "r²SCAN+rVV10 relaxation in a fixed cell, 6 runs (cell with vacuum): from 42 s (140 atoms, 4 k-points, 7 steps) to 6.1 min (140 atoms, 4 k-points, 26 steps) on 16 vCPUs, summing to 18 min.", "r²SCAN+rVV10 single point, 12 runs: from 13 s (70 atoms, 24 k-points) to 3.2 min (140 atoms, 12 k-points, cell with vacuum) on 16 vCPUs, summing to 12 min.", "r²SCAN+rVV10 single point with band energies, 5 runs: from 9 s (70 atoms, 15 k-points, bands at 1 k-point) to 3.1 min (210 atoms, 6 k-points, bands at 17 k-points, cell with vacuum) on 16 vCPUs, summing to 8.0 min.", "HSE06 single point with band energies (70 atoms, 9 k-points, bands at 4 k-points): 34 s on 32 vCPUs (Intel Xeon).", "HSE06 single point, 2 runs (140 atoms, cell with vacuum): 70 s (2 k-points) and 6.9 min (4 k-points) on 16 vCPUs.", "Together these used 23 vCPU-hours.", "These runs were for 3 cuts of its faces together."]}}